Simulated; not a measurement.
{"formula": "NaBC6H3F5", "space_group": "P2_1", "property": "band gap under pressure", "method": {"name": "r²SCAN+rVV10, from cells of slightly less and more volume with the shape and atoms relaxed, at 0 K", "program": "dft", "known_error": "In our tests of r²SCAN on nine mostly stiff crystals without moments, the gap's dE/d ln V was on average 1.0 eV from the measured one and its dE/dP 7 meV per GPa, though a soft crystal's error per GPa can be many times that."}, "notes": ["Its molecules, chains or layers are only weakly bound to one another, so the modulus, and any slope per GPa, is rough.", "The remaining notes are on the crystal's structure and ground state.", "The gap in r²SCAN+rVV10 is typically 20 to 30% too narrow, by our tests."], "caution": "Some of these results are doubtful; see the notes after them.", "structure": {"cell": {"a": 4.5, "b": 6.14, "c": 12.531, "beta": 89.49}, "sites": [["Na", "2a", 0.2062, 0, 0.4115], ["B", "2a", 0.2924, 0.2337, 0.5954], ["C", "2a", 0.2518, 0.8872, 0.7214], ["C", "2a", 0.3204, 0.5354, 0.1425], ["C", "2a", 0.3299, 0.7601, 0.8084], ["C", "2a", 0.3765, 0.088, 0.6976], ["C", "2a", 0.4109, 0.6548, 0.23], ["C", "2a", 0.451, 0.3344, 0.1234], ["H", "2a", 0.0505, 0.1804, 0.5605], ["H", "2a", 0.2872, 0.4265, 0.6193], ["H", "2a", 0.4818, 0.212, 0.5246], ["F", "2a", 0.0331, 0.8066, 0.6577], ["F", "2a", 0.1119, 0.6101, 0.0774], ["F", "2a", 0.1947, 0.5712, 0.8284], ["F", "2a", 0.2746, 0.8501, 0.2444], ["F", "2a", 0.3685, 0.2152, 0.0404]], "relaxed_in": "r²SCAN+rVV10", "starting_structure": "a measured one from the Crystallography Open Database"}, "values": {"gap_slope_with_pressure_meV_per_GPa": -30.8, "gap_slope_with_log_volume_eV": 0.49, "least_direct_gap_slope_with_log_volume_eV": -0.11, "hydrostatic_bulk_modulus_GPa": 15.9}, "ground_state": {"method": "r²SCAN+rVV10", "program": "dft", "energy_above_hull_meV_per_atom": 727, "band_gap_eV": 4.0, "magnetic_order": "none"}, "notes_on_the_results": {"notes": ["With 2% less and more volume (steps of 0.02 in ln V), and the shape and atoms relaxed, the pressure changes by +0.34 and −0.29 GPa, which is a bulk modulus of 15.9 GPa. Each 1% of volume changes a by 0.37%, b by 0.13% and c by 0.49%, and the angles too.", "The r²SCAN+rVV10 gap changes by −10 meV when squeezed and by +10 meV when stretched, so dE/d ln V is 0.49 eV and dE/dP is −30.8 meV per GPa.", "The least direct gap changes by +3 meV when squeezed and by −2 meV when stretched, so its dE/d ln V is −0.11 eV and its dE/dP is 6.9 meV per GPa.", "A slope of under 1 eV in the volume is within the method's error, so even its sign is unsure.", "The remaining notes are on the crystal's structure and ground state.", "Its volume ends 8% smaller than in the measured structure from which it began. The calculation leaves out thermal and zero-point expansion."]}, "run_times": {"this_property": ["r²SCAN+rVV10 relaxation in a fixed cell, 9 runs (32 atoms, 112 k-points): from 18 s (1 step) to 54 s (8 steps) on 16 vCPUs (AMD EPYC), summing to 5.7 min.", "r²SCAN+rVV10 single point with band energies, 3 runs (32 atoms, bands at 46 k-points): from 13 s to 14 s (both of those: 30 k-points) on 16 vCPUs (AMD EPYC), summing to 40 s.", "Together these used 1.7 vCPU-hours."]}}